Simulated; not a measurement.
{"series": "Ni(C2H5)Cl* → NiCl* + C2H5*, on the clean faces of conductors", "what_changes": "the face", "about": "These values are gathered from the members' own records, and the series may have further members that aren't given here. A pair of members is compared in the methods that have both. The methods disagree on it if two put it in opposite orders, each by more than any stated margin, and it's otherwise too close to tell if one is within that margin. Signs are counted likewise. A percentage is null where the mean size is within the margin. Agreement between methods doesn't show that they're right.", "quantities": [{"quantity": "the reaction's energy, in eV", "methods_and_checks": ["Plane-wave PAW DFT. rev-vdW-DF2 made the structures and vibrations, from starts that learned potentials proposed, and r²SCAN+rVV10, optB88-vdW and RPBE are single points on those structures. optB88-vdW is close kin to rev-vdW-DF2, so their agreement shows little, and RPBE has no dispersion, so it binds large fragments too weakly. A star marks what is adsorbed. Each fragment is alone in its cell on a clean face, where a film that grows is crowded and rough. Energies are electronic, with no zero-point energy unless they say so. Against 9 binding energies of H, O and small molecules on Ru, Rh and Ir, derived from measurements, the mean absolute error was 0.33 eV (29% of the mean size) in rev-vdW-DF2, 0.49 (43%) in r²SCAN+rVV10, 0.33 (29%) in optB88-vdW and 0.29 (25%) in RPBE. In rev-vdW-DF2, all of them were too strong. RPBE's error is mostly that of NH₃ and two alkanes, which it binds too weakly or not at all. In rev-vdW-DF2, 7 differences between them of over 0.2 eV (0.61 on average) were 25% off, and 100% had the right sign. So rev-vdW-DF2 missed our pass mark (0.2 eV and 25%, with differences under 50% off and 85% right in sign). Trends between faces are barely tested. No measured case had a halogen, a precursor or a large ligand, or was on Mo or a compound. In all 26 whole reactions that were checked against tabulated enthalpies (of metal halides, carbonyls and RuO₄), all four methods put the way from the gaseous precursor to the film too far uphill, by a mean 1.6 to 1.9 eV a molecule (47% to 57% of the mean size). Their spread doesn't show this error, and how it's shared among the steps is unknown."], "members": [{"member": "Ni(111)", "rev-vdW-DF2": 0.32, "r²SCAN+rVV10": 0.27, "optB88-vdW": 0.36, "RPBE": 0.42}, {"member": "NiAl(100)", "rev-vdW-DF2": -0.16, "r²SCAN+rVV10": -0.04, "optB88-vdW": -0.21, "RPBE": -0.31}, {"member": "NiAl(110)", "rev-vdW-DF2": 0.48, "r²SCAN+rVV10": 0.66, "optB88-vdW": 0.41, "RPBE": 0.42}, {"member": "Ni₂Al₃(10-11)", "rev-vdW-DF2": -0.37, "r²SCAN+rVV10": -0.3, "optB88-vdW": -0.4, "RPBE": -0.44}], "agreement": {"margin": 0.05, "all methods but RPBE": {"on_each_member's_sign": {"agree": 3, "disagree": 0, "too_close_to_tell": 1}, "on_each_pair's_order": {"agree": 5, "disagree": 0, "too_close_to_tell": 1}}, "all methods": {"on_each_member's_sign": {"agree": 3, "disagree": 0, "too_close_to_tell": 1}, "on_each_pair's_order": {"agree": 5, "disagree": 0, "too_close_to_tell": 1}}, "r²SCAN+rVV10 against rev-vdW-DF2": {"on_each_member's_sign": {"agree": 3, "disagree": 0, "too_close_to_tell": 1}, "on_each_pair's_order": {"agree": 6, "disagree": 0}, "mean_difference": 0.08, "mean_absolute_difference_as_percent_of_the_mean_size": 31.6, "mean_absolute_difference_in_changes_between_members_as_percent_of_their_mean_size": 24.4}, "optB88-vdW against rev-vdW-DF2": {"on_each_member's_sign": {"agree": 4, "disagree": 0}, "on_each_pair's_order": {"agree": 5, "disagree": 0, "too_close_to_tell": 1}, "mean_difference": -0.0275, "mean_absolute_difference_as_percent_of_the_mean_size": 14.3, "mean_absolute_difference_in_changes_between_members_as_percent_of_their_mean_size": 11.6}, "RPBE against rev-vdW-DF2": {"on_each_member's_sign": {"agree": 4, "disagree": 0}, "on_each_pair's_order": {"agree": 5, "disagree": 0, "too_close_to_tell": 1}, "mean_difference": -0.045, "mean_absolute_difference_as_percent_of_the_mean_size": 28.6, "mean_absolute_difference_in_changes_between_members_as_percent_of_their_mean_size": 25.1}}}, {"quantity": "the barrier, as the rise from the reactants to the highest of them, the top and the products, in eV", "methods_and_checks": ["Plane-wave PAW DFT. rev-vdW-DF2 made the structures and vibrations, from starts that learned potentials proposed, and r²SCAN+rVV10, optB88-vdW and RPBE are single points on those structures. optB88-vdW is close kin to rev-vdW-DF2, so their agreement shows little, and RPBE has no dispersion, so it binds large fragments too weakly. A star marks what is adsorbed. Each fragment is alone in its cell on a clean face, where a film that grows is crowded and rough. Energies are electronic, with no zero-point energy unless they say so. Against 15 barriers of small molecules on Ru, Rh, Ir and NiAl, derived from measurements (three are those of functionals that match molecular beams, one of them RPBE), the mean absolute error was 0.41 eV (46% of the mean size) in rev-vdW-DF2, 0.50 (55%) in r²SCAN+rVV10, 0.35 (39%) in optB88-vdW and 0.16 (18%) in RPBE. On average rev-vdW-DF2 put the 7 from the gas 0.56 eV (77%) too low, the 5 splittings on the surface 0.29 eV (31%) too low and the 3 recombinations 0.28 eV (22%) too high. In rev-vdW-DF2, 29 differences between them of over 0.2 eV (0.87 on average) were 58% off, and 86% had the right sign. So rev-vdW-DF2 missed our pass mark (0.2 eV and 25%, with differences under 50% off and 85% right in sign). RPBE met it. Trends between faces are barely tested. No measured case had a halogen, a precursor or a large ligand, or was on Mo or a silicide. In all 26 whole reactions that were checked against tabulated enthalpies (of metal halides, carbonyls and RuO₄), all four methods put the way from the gaseous precursor to the film too far uphill, by a mean 1.6 to 1.9 eV a molecule (47% to 57% of the mean size). Their spread doesn't show this error, and how it's shared among the steps is unknown."], "members": [{"member": "Ni(111)", "r²SCAN+rVV10": 0.62, "optB88-vdW": 0.47, "RPBE": 0.55}, {"member": "NiAl(100)", "rev-vdW-DF2": 0.51, "r²SCAN+rVV10": 0.59, "optB88-vdW": 0.5, "RPBE": 0.47}, {"member": "NiAl(110)", "note": "The Ni–C distance is already 2.53 Å in the minimum before this saddle, which is past what counts as a bond.", "rev-vdW-DF2": 0.65, "r²SCAN+rVV10": 0.77, "optB88-vdW": 0.59, "RPBE": 0.71}, {"member": "Ni₂Al₃(10-11)", "r²SCAN+rVV10": 0.57, "optB88-vdW": 0.52, "RPBE": 0.59}]}]}